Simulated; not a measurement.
{"material": "amorphous Si₇₈Al₂₂ oxynitride with 60% N", "family": "silicate glasses and oxynitrides", "design": {"base": "Si", "second": "Al", "second_percent": 22, "third": null, "third_percent": 0, "fourth": null, "fourth_percent": 0, "nitrogen": 60}, "nominal_atomic_percent": {"Al": 8.97, "N": 35.55, "O": 23.7, "Si": 31.79}, "method": "One cell of this glass, which learned potentials quenched from the melt and DFT then relaxed. One cell's values scatter about the glass's. Springs kept the hot anions from pairing. So fast a quench leaves more disorder than a real glass has, and the composition may really crystallise or unmix. VASP then calculated the cells in r²SCAN+rVV10 at one k-point, without spin. A learned potential proposes how the ions follow a strain or a field, and directions in which it slides are pinned. That can leave one cell's modulus a fifth too high. The moduli are Voigt's averages, an upper bound. Neighbours are counted within 1.32 times the cation's usual distance to its three nearest anions, and their means are over the cations. The mean bond length averages each kind of bond's median. The formation energy is from the elements' crystals and molecules, with no correction. The electrons' responses are plain r²SCAN's. The spectrum is of independent electrons on a finer mesh, with the empty bands raised by HSE06's shift. Tauc's line is fitted where α is 30,000 to 200,000 per cm, and no gap is given where it ends well below the cells' lowest transitions. The index is at 633 nm, from ε∞ in a finite field, with that spectrum's dispersion.", "check_against_measurements": {"summary": "Against measurements on dense films and bulk glasses of oxides and oxynitrides, this method's mean error, and its root-mean-square error in a change, were: density 1% low and 5% (45 cases); Young's modulus 18% low and 21% (29 cases); index 1% high and 3% (34 cases); dielectric constant κ 3% low and 37% (76 cases); Tauc gap 13% low and 23% (31 cases, and 1 with no value). Over amorphous materials of all sorts, they were 1% high and 2% for 50 bond lengths, and 1% high and 13% for 53 coordination numbers. No formation energy or thermal conductivity was compared.", "properties": {"density": {"bar": "met", "least_change_taken_as_resolved": "12%"}, "Young's modulus": {"bar": "missed, with an error in a change of 21% (23% among films), against a bar of 11% and 64% for predicting no change", "least_change_taken_as_resolved": "26%"}, "refractive index": {"bar": "missed, with an error in a change of 4.1% among films, against a bar of 3.5% and 19% for predicting no change", "least_change_taken_as_resolved": "7%"}, "dielectric constant κ": {"bar": "missed, with an error in a change of 37% (45% among films), against a bar of 15% and 90% for predicting no change", "least_change_taken_as_resolved": "57%"}, "Tauc gap": {"bar": "missed, with an error in a change of 23%, against a bar of 9% and 39% for predicting no change", "least_change_taken_as_resolved": "26%"}, "mean bond length": {"bar": "missed, with an error in a change of 2.7% among films, against a bar of 2% and 22% for predicting no change", "least_change_taken_as_resolved": "4%"}, "mean coordination number": {"bar": "missed, with an error in a change of 13% (15% among films), against a bar of 10% and 69% for predicting no change", "least_change_taken_as_resolved": "17%"}}}, "atoms_in_the_cell": {"Al": 9, "N": 35, "O": 25, "Si": 32}, "density_g_per_cm3": 2.924, "youngs_modulus_gpa": 167.892, "mean_coordination": 4.049, "mean_bond_length_angstrom": 1.742, "formation_energy_ev_per_atom": -1.808, "bulk_modulus_gpa": 126.063, "shear_modulus_gpa": 65.684, "failures": [], "structure_from_the_learned_potential": {"cubic_cell_side_angstrom": 10.501, "positions_angstrom": {"Al": [[1.466, 0.663, 0.331], [3.024, 5.994, 1.357], [2.048, 3.442, 0.903], [6.74, 1.75, 2.967], [9.377, 8.683, 1.818], [3.074, 2.448, 8.592], [6.175, 6.066, 7.311], [4.203, 1.315, 1.867], [2.258, 2.779, 5.378]], "N": [[6.576, 6.683, 2.749], [6.777, 4.861, 0.484], [2.258, 6.525, 6.006], [4.863, 1.728, 8.551], [9.485, 4.021, 0.908], [2.184, 2.155, 10.107], [0.196, 5.405, 4.541], [6.033, 8.986, 4.418], [2.232, 4.169, 8.082], [10.364, 6.934, 1.909], [0.477, 1.668, 1.698], [1.821, 1.231, 4.414], [4.405, 8.886, 9.596], [2.476, 7.742, 0.8], [7.511, 2.366, 9.689], [10.32, 5.464, 7.192], [6.542, 7.5, 9.74], [3.045, 1.585, 6.679], [8.388, 3.835, 5.879], [8.081, 9.217, 3.008], [7.981, 2.327, 1.859], [4.398, 6.897, 4.894], [3.122, 9.403, 5.118], [1.954, 7.316, 3.398], [3.417, 4.108, 4.817], [7.485, 1.215, 4.525], [9.716, 0.657, 9.176], [9.71, 3.413, 8.355], [5.812, 7.921, 7.178], [0.784, 10.174, 6.76], [1.494, 4.949, 1.915], [7.547, 5.386, 8.228], [1.62, 9.715, 9.554], [6.871, 10.17, 9.046], [8.447, 9.502, 5.895]], "O": [[0.005, 7.794, 5.79], [5.991, 4.496, 4.256], [8.42, 5.058, 3.56], [4.737, 6.663, 0.836], [2.895, 2.596, 2.333], [4.834, 0.433, 3.326], [4.702, 5.238, 7.026], [5.212, 0.173, 6.089], [0.744, 5.599, 9.892], [0.745, 3.16, 6.12], [3.12, 4.841, 10.462], [2.626, 6.993, 8.794], [8.781, 9.106, 0.26], [5.263, 2.684, 2.802], [4.424, 4.988, 2.327], [5.707, 8.924, 1.598], [5.454, 1.186, 0.636], [8.095, 1.556, 7.203], [5.873, 2.604, 6.179], [6.965, 6.532, 5.462], [9.646, 8.942, 8.207], [9.944, 2.997, 3.643], [8.938, 6.37, 10.372], [0.469, 9.432, 2.019], [2.653, 0.285, 1.76]], "Si": [[2.21, 5.453, 9.212], [5.903, 8.752, 8.62], [6.111, 1.27, 9.633], [5.747, 7.716, 5.532], [7.845, 3.426, 0.548], [2.72, 8.376, 9.73], [8.836, 4.614, 7.429], [1.346, 8.086, 1.961], [9.664, 2.689, 2.057], [0.835, 5.962, 3.085], [2.849, 7.69, 4.837], [7.05, 5.67, 4.052], [6.609, 8.405, 2.837], [7.786, 10.021, 4.538], [4.597, 3.935, 3.622], [5.305, 8.088, 0.283], [3.675, 5.534, 5.814], [4.814, 1.544, 6.878], [9.45, 4.224, 4.551], [0.452, 10.141, 8.447], [8.816, 2.018, 8.603], [2.12, 0.242, 5.786], [7.475, 2.29, 5.901], [0.57, 6.294, 5.952], [9.878, 9.104, 6.458], [7.485, 6.061, 9.807], [10.193, 5.604, 0.634], [0.641, 3.94, 7.53], [1.767, 1.347, 2.76], [4.678, 10.08, 4.671], [5.791, 5.663, 1.594], [8.565, 9.824, 9.376]]}}, "structure_relaxed_by_dft": {"cubic_cell_side_angstrom": 10.488, "positions_angstrom": {"Al": [[1.483, 0.661, 0.331], [3.021, 5.991, 1.346], [2.056, 3.445, 0.896], [6.698, 1.696, 2.951], [9.374, 8.684, 1.823], [3.073, 2.449, 8.579], [6.161, 6.05, 7.317], [4.196, 1.332, 1.859], [2.249, 2.772, 5.376]], "N": [[6.566, 6.681, 2.749], [6.758, 4.846, 0.49], [2.253, 6.519, 5.994], [4.857, 1.726, 8.539], [9.468, 4.006, 0.915], [2.193, 2.154, 10.097], [0.193, 5.4, 4.538], [6.026, 8.973, 4.416], [2.231, 4.163, 8.061], [10.352, 6.943, 1.904], [0.471, 1.647, 1.691], [1.822, 1.224, 4.41], [4.406, 8.876, 9.578], [2.477, 7.742, 0.8], [7.495, 2.36, 9.679], [10.306, 5.459, 7.179], [6.547, 7.496, 9.74], [3.038, 1.576, 6.676], [8.372, 3.837, 5.864], [8.078, 9.211, 3.015], [7.961, 2.305, 1.865], [4.397, 6.884, 4.888], [3.126, 9.394, 5.104], [1.952, 7.308, 3.394], [3.402, 4.099, 4.81], [7.483, 1.216, 4.515], [9.701, 0.654, 9.157], [9.695, 3.409, 8.343], [5.813, 7.903, 7.173], [0.78, 10.164, 6.753], [1.461, 4.953, 1.882], [7.534, 5.376, 8.224], [1.619, 9.708, 9.549], [6.868, 10.161, 9.031], [8.411, 9.484, 5.918]], "O": [[0.005, 7.799, 5.765], [5.976, 4.494, 4.225], [8.414, 5.049, 3.544], [4.729, 6.658, 0.832], [2.882, 2.606, 2.343], [4.874, 0.459, 3.321], [4.691, 5.222, 7.025], [5.208, 0.168, 6.091], [0.749, 5.598, 9.871], [0.735, 3.146, 6.111], [3.12, 4.834, 10.447], [2.63, 6.99, 8.78], [8.788, 9.091, 0.26], [5.254, 2.695, 2.768], [4.389, 4.997, 2.328], [5.689, 8.922, 1.608], [5.445, 1.18, 0.634], [8.068, 1.568, 7.197], [5.857, 2.604, 6.155], [6.962, 6.51, 5.466], [9.639, 8.917, 8.202], [9.947, 2.989, 3.631], [8.934, 6.339, 10.365], [0.482, 9.435, 2.049], [2.668, 0.29, 1.767]], "Si": [[2.214, 5.447, 9.19], [5.907, 8.739, 8.608], [6.106, 1.266, 9.617], [5.745, 7.701, 5.53], [7.826, 3.411, 0.558], [2.724, 8.372, 9.717], [8.82, 4.613, 7.42], [1.352, 8.086, 1.963], [9.644, 2.667, 2.051], [0.823, 5.961, 3.08], [2.851, 7.677, 4.828], [7.047, 5.66, 4.046], [6.604, 8.4, 2.838], [7.79, 10.016, 4.544], [4.575, 3.925, 3.608], [5.299, 8.085, 0.287], [3.669, 5.524, 5.809], [4.811, 1.544, 6.87], [9.441, 4.213, 4.543], [0.45, 10.128, 8.44], [8.798, 2.018, 8.597], [2.121, 0.239, 5.78], [7.465, 2.291, 5.883], [0.566, 6.298, 5.942], [9.859, 9.096, 6.452], [7.479, 6.048, 9.805], [10.2, 5.58, 0.645], [0.636, 3.936, 7.52], [1.753, 1.343, 2.76], [4.685, 10.075, 4.663], [5.778, 5.653, 1.601], [8.557, 9.81, 9.365]]}}, "run_times": ["melt and quench on the learned potential PET-MAD-S 1.6 (with VASP's single points, to correct its pressure), 6 runs (96 to 101 atoms): 6,242 to 6,623 s each on 4 vCPUs (AMD EPYC).", "r²SCAN+rVV10 relaxation in VASP, 6 runs (96 to 101 atoms): 208 to 578 s each on 16 vCPUs (AMD EPYC).", "r²SCAN response to a field in VASP, 4 runs (96 to 98 atoms): 532 to 893 s each on 16 vCPUs (AMD EPYC, Intel Xeon).", "r²SCAN+rVV10 force constants in VASP, 4 runs (96 to 98 atoms): 426 to 963 s each on 16 vCPUs (AMD EPYC).", "r²SCAN+rVV10 elastic constants in VASP, 6 runs (96 to 101 atoms): 458 to 987 s each on 16 vCPUs (AMD EPYC, Intel Xeon).", "HSE06 levels in VASP, 4 runs (96 to 98 atoms): 93 to 128 s each on 16 vCPUs (AMD EPYC).", "r²SCAN optical spectrum in VASP, 4 runs (96 to 98 atoms): 290 to 512 s each on 16 vCPUs (AMD EPYC, Intel Xeon)."]}